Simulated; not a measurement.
{"formula": "TlCuCoCl6", "space_group": "P1", "property": "relaxed structure and formation energy", "method": {"name": "r²SCAN+U+rVV10 (U = 2.3 eV on Co)", "program": "our DFT code", "known_error": "On oxides and halides with a U in our tests, it missed measured formation enthalpies by 0.03 eV per atom and volumes by 2% on average. Its competing phases and elements may have used any of our builds. Put on one zero, their energies agreed within 0.13 meV per atom in nine of ten, but about one magnetic run in fifty ended in another state."}, "notes": ["A learned potential took the relaxation's first steps, and DFT finished it. No distortion of lower symmetry was looked for, except any that an order of spins or orbitals brings, so the crystal may be unstable against one.", "The values with spin–orbit coupling rest on a further run, with no atom moved and the spins started along c. All the others leave it out. In our tests on six compounds, our DFT code and VASP differed by 0.01 eV per atom on average in the coupling's effect on the formation energy.", "The hull is built from a list of measured and predicted phases of these elements, in the same method. Most of those were relaxed by a learned potential and then loosely by DFT, which in a few left the potential's cell as it was.", "The energies of the metals with a U, and of O₂, F₂ and Cl₂, each have a shift that is fitted to measured formation enthalpies.", "A label such as Tl1 counts that element's sites, in the structure's order.", "The formation energy is relative to hcp Tl, fcc Cu, Co's fitted energy and Cl₂'s fitted energy.", "Our list of phases has no other structure of this formula, so none was compared.", "r²SCAN binds monovalent Cu in halides too weakly against divalent Cu and the metal, by 0.3 to 0.5 eV for each Cu atom in our tests against measurement. So it makes the real CuCl, CuBr and CuI unstable, and halides with less Cu too stable.", "Its gap is called direct or indirect in the zone of the magnetic cell, which is twice as large as the crystal's primitive cell and folds its bands.", "r²SCAN+U+rVV10 can choose the wrong magnetic order, or give one to a crystal that really has none.", "With a U, an order of the d orbitals can distort a crystal far more than it really does."], "caution": "Some of these results are doubtful; see the notes after them.", "values": {"formation_energy_eV_per_atom": -0.859, "energy_above_hull_meV_per_atom": 64, "band_gap_eV": 0.62, "gap_is_direct": false, "least_direct_gap_eV": 0.63, "density_g_per_cm3": 4.21, "volume_Å3_per_atom": 23.65, "magnetic_order": "antiferromagnetic", "kind_of_order_is_decided_in_this_method": false, "net_moment_μB_per_formula_unit": 0.0, "formation_energy_with_spin_orbit_eV_per_atom": -0.844, "band_gap_with_spin_orbit_eV": 0.61, "dimensions_of_bonding": 3, "is_polar": true, "nearest_neighbours_Å": {"Cu–Cl": 2.28, "Co–Cl": 2.36, "Tl–Cl": 2.46}, "neighbours": {"Tl1": "6 Cl (4 at 2.46 to 2.67 and 2 at 3.03 to 3.04 Å)", "Tl2": "6 Cl at 2.95 to 3.13 Å [TlCl₆ octahedron, angles 79 to 99°]", "Cu1 and Cu2": "6 Cl (4 at 2.28 to 2.32 and 2 at 2.70 to 2.73 Å) [CuCl₆ octahedron, uneven bonds, angles 82 to 98°]", "Co1 and Co2": "6 Cl at 2.36 to 2.69 Å [CoCl₆ octahedron, uneven bonds, angles 80 to 97°]", "Cl1, Cl2, Cl5, Cl6, Cl7, Cl8, Cl11 and Cl12": "1 Cu at 2.28 to 2.32 Å, 1 Co at 2.36 to 2.53 Å (Cu–Cl–Co 96 to 108°) and 1 Tl at 2.95 to 3.13 Å", "Cl3, Cl4, Cl9 and Cl10": "1 Co at 2.43 to 2.69 Å, 1 Tl at 2.46 to 2.67 Å and 1 Cu at 2.70 to 2.73 Å"}, "shortest_distances_of_other_pairs_Å": {"Cu–Co": 3.49}, "lowest_mixture_of_other_formulas": [{"formula": "CoCl2", "space_group": "R-3m", "share_of_atoms": 0.333, "formation_energy_eV_per_atom": -1.06, "structure_is_from": "the Materials Project"}, {"formula": "CuCl2", "space_group": "C2/m", "share_of_atoms": 0.333, "formation_energy_eV_per_atom": -0.73, "structure_is_from": "the Materials Project"}, {"formula": "Tl2Cl3", "space_group": "Pnma", "share_of_atoms": 0.185, "formation_energy_eV_per_atom": -1.08, "structure_is_from": "the Materials Project"}, {"formula": "TlCl3", "space_group": "C2/m", "share_of_atoms": 0.148, "formation_energy_eV_per_atom": -0.855, "structure_is_from": "the Materials Project"}], "energy_above_that_mixture_meV_per_atom": 64}, "structure": {"cell": {"a": 6.143, "b": 8.856, "c": 8.898, "alpha": 77.33, "beta": 70.13, "gamma": 70.37}, "sites": [["Tl", "1a", 0, 0, 0], ["Tl", "1a", 0.4963, 0.47, 0.5314], ["Cu", "1a", 0.2522, 0.0495, 0.4306], ["Cu", "1a", 0.7483, 0.5665, 0.9491], ["Co", "1a", 0.2706, 0.3945, 0.0967], ["Co", "1a", 0.7285, 0.9054, 0.6053], ["Cl", "1a", 0.0381, 0.3093, 0.355], ["Cl", "1a", 0.0446, 0.9297, 0.3396], ["Cl", "1a", 0.0938, 0.2823, 0.9543], ["Cl", "1a", 0.4339, 0.8616, 0.9036], ["Cl", "1a", 0.4363, 0.1481, 0.555], ["Cl", "1a", 0.4825, 0.5159, 0.1934], ["Cl", "1a", 0.5194, 0.807, 0.4797], ["Cl", "1a", 0.5589, 0.4443, 0.8509], ["Cl", "1a", 0.5663, 0.097, 0.1394], ["Cl", "1a", 0.9055, 0.0425, 0.72], ["Cl", "1a", 0.9524, 0.6599, 0.0681], ["Cl", "1a", 0.9552, 0.6432, 0.6881]], "relaxed_in": "r²SCAN+U+rVV10 (U = 2.3 eV on Co)", "before_relaxation": {"source": "a calculated one from the Alexandria database", "space_group": "P312", "cell": {"a": 6.189, "c": 7.037}, "sites": [["Tl", "1a", 0, 0, 0], ["Cu", "1d", "1/3", "2/3", 0.5], ["Co", "1f", "2/3", "1/3", 0.5], ["Cl", "6l", 0.3805, 0.0224, 0.6848]]}}, "notes_on_the_results": {"notes": ["The crystal's structure is within 0.1 Å of space group C2.", "The crystal's relaxation began in space group P312 with 9 atoms in the primitive cell, and didn't keep that symmetry.", "Through its 6 Cl, each Tl shares corners with 6 Cu and 6 Co. Through its 6 Cl, each Cu shares edges with 3 Co, and corners with 6 Tl. Through its 6 Cl, each Co shares edges with 3 Cu, and corners with 6 Tl.", "The magnetic order is undecided, since the states that were compared may fill their orbitals differently.", "Against the structure on which the magnetic orders were first compared, the lowest one's relaxation strains the crystal by up to 2.3% and shifts atoms by up to 0.39 Å.", "Occupations of the d shells' natural orbitals, out of 1 for each spin, with U = 2.3 eV on Co: Co1, majority 1.00 × 3, 0.99 × 2 and minority 0.99 × 2, 0.17, 0.10, 0.04; Co2, majority 1.00 × 3, 0.99 × 2 and minority 0.99 × 2, 0.17, 0.10, 0.04.", "The electrons with a U may settle in several states, and this is the lowest that a search found in this cell. The orbitals with a U have less symmetry than the starting structure, and the atoms were free to follow.", "The crystal has moments on Cu, which has no U, and in our tests on such compounds the gap in r²SCAN+U+rVV10 was typically a third of HSE06's."]}, "run_times": {"relaxation_and_ground_state": ["The learned potential PET-OMat, first guess at the structure, which DFT may not use (9 atoms): 9 s on 4 vCPUs (AMD EPYC).", "Our DFT code, r²SCAN+U+rVV10 single point, 17 runs (9 atoms): from 11 s (150 k-points, light settings) to 1.9 min (4×4×4 k-mesh, spin-polarised) on 4 vCPUs, summing to 17 min.", "Our DFT code, r²SCAN+U+rVV10 single point, 72 runs: from 6 s (9 atoms, 150 k-points, light settings) to 11 min (36 atoms, 128 k-points, spin-polarised) on 16 vCPUs, summing to 57 min.", "Our DFT code, r²SCAN+U+rVV10 search for the lowest filling of the orbitals, 3 runs (9 atoms, spin-polarised, light settings): from 6.7 min to 10 min (both of those: 12 k-points) on 4 vCPUs (Intel Xeon), summing to 25 min.", "Our DFT code, r²SCAN+U+rVV10 search for the lowest filling of the orbitals (36 atoms, 6 k-points, spin-polarised, light settings): 2.7 min on 16 vCPUs (Intel Xeon).", "Our DFT code, r²SCAN+U+rVV10 relaxation, 36 runs (spin-polarised): from 19 s (9 atoms, 180 k-points, 3 steps) to 48 min (36 atoms, 48 k-points, 21 steps) on 16 vCPUs, summing to 3.8 h.", "Our DFT code, r²SCAN+U+rVV10 single point (9 atoms, 4×4×4 k-mesh, spin-polarised): 1.7 min on 4 vCPUs (Intel Xeon).", "Our DFT code, r²SCAN+U+rVV10 single point (36 atoms, 48 k-points, spin-polarised, light settings): 3.4 min on 32 vCPUs (AMD EPYC).", "Our DFT code, r²SCAN+U+rVV10 relaxation (18 atoms, 96 k-points, spin-polarised, 25 steps): 56 min on 16 vCPUs (Intel Xeon).", "Our DFT code, r²SCAN+U+rVV10 relaxation (9 atoms, 216 k-points, spin-polarised, 15 steps): 10 min on 32 vCPUs (AMD EPYC).", "Our DFT code, r²SCAN+U+rVV10 relaxation, with its SCF unconverged, 2 runs (9 atoms, spin-polarised): 19 min (180 k-points, 6 steps) and 36 min (216 k-points, 4 steps) on 16 vCPUs (Intel Xeon).", "Our DFT code, r²SCAN+U+rVV10 relaxation, stopped by an error (9 atoms, 180 k-points, spin-polarised, 30 steps): 77 min on 16 vCPUs (Intel Xeon).", "Our DFT code, r²SCAN+U+rVV10 single point with band energies, 3 runs (36 atoms, spin-polarised): from 67 s (18 k-points, bands at 13 k-points) to 8.4 min (60 k-points, bands at 104 k-points) on 16 vCPUs (Intel Xeon), summing to 17 min.", "Our DFT code, r²SCAN+U+rVV10+SOC single point with band energies (36 atoms, 18 k-points, bands at 13 k-points): 4.3 min on 16 vCPUs (Intel Xeon).", "Together these used 143 vCPU-hours."]}}